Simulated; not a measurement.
{"formula": "SrO", "space_group": "Fm-3m", "property": "an insulator's gap by GW with its levels iterated, and r²SCAN's screening held", "method": {"name": "evGW₀, starting from the crystal as relaxed in r²SCAN", "program": "VASP 6.6.1; our DFT code", "as_run": ["evGW₀, by VASP on top of our DFT code's G₀W₀, on the structure that r²SCAN relaxed in our DFT code, without spin–orbit coupling or phonons. The levels in G are iterated, while the orbitals and the screening stay r²SCAN's."], "by_quantity": ["band gap, least direct gap: evGW₀"], "in_general": "The quasiparticle levels are put back into the Green's function until they reproduce themselves, while the orbitals and the screening stay r²SCAN's. That suits s and p semiconductors, and fails where r²SCAN's bands are poor. Spin–orbit coupling and phonons are left out. On nine simple solids it missed measured gaps, with phonons' effect removed, by 0.1 eV on average and 0.4 at worst. Our DFT code calculates the first step and VASP the further cycles. Our own scripts extrapolate the first step in plane waves and k-points, add the cycles' change, and interpolate onto denser bands."}, "notes": ["evGW₀, by VASP on top of our DFT code's G₀W₀, on the structure that r²SCAN relaxed in our DFT code, without spin–orbit coupling or phonons. The levels in G are iterated, while the orbitals and the screening stay r²SCAN's.", "Convergence: the first step is our DFT code's, extrapolated in its k-mesh and basis. What the cycles add to it is VASP's, on 64 k-points with the screening cut off at 100 eV. The numerical error is about ±0.09 eV, its largest part from the first step's extrapolations."], "structure": {"cell": {"a": 5.16}, "sites": [["Sr", "4a", 0, 0, 0], ["O", "4b", 0.5, 0.5, 0.5]], "relaxed_in": "r²SCAN", "starting_structure": "a measured one from the Crystallography Open Database"}, "values": {"band_gap_by_evGW₀_in_eV": 5.89, "least_direct_gap_by_evGW₀_in_eV": 6.02}, "notes_on_the_results": {"notes": ["Band gap by evGW₀: 5.89 eV, indirect, from Γ to X. The least direct gap is 6.02 eV, at X.", "Between the two edge states r²SCAN gives a gap of 3.80 eV, one step of GW from it gives 5.61 and evGW₀ gives 5.89.", "One step keeps only the share Z of the correction, 0.76 at the top and 0.85 at the bottom, and iterating the levels restores part of the rest."], "on_the_method": {"caveats": ["The numerical error is about ±0.09 eV, its largest part from the first step's extrapolations."], "uncertainty_of_the_calculation": {"band gap": "0.09 eV"}}}, "run_times": {"this_calculation": ["Our DFT code, G₀W₀@r²SCAN quasiparticle energies with their ground state, 6 runs (2 atoms): from 1 s (16 k-points, 86 bands, 100 eV screening cutoff) to 59 s (16 k-points, 1,154 bands, 600 eV screening cutoff) on 4 vCPUs (Intel Xeon), summing to 97 s.", "Our DFT code, r²SCAN single point with band energies (2 atoms, 7×7×7 k-mesh, bands at 9 k-points): 1 s on 4 vCPUs (Intel Xeon)."]}}